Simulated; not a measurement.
{"formula": "AgIn4GaSe8", "space_group": "P-42m", "property": "relaxed structure and formation energy", "method": {"name": "r²SCAN+rVV10", "program": "dft", "known_error": "On compounds with a large volume per atom in our tests, it missed measured formation enthalpies by 0.06 eV per atom and volumes by 1.7% on average. Its competing phases and elements may have used one too. Put on one zero, their energies agreed within 0.13 meV per atom in nine of ten, but about one magnetic run in fifty ended in another state."}, "notes": ["A learned potential took the relaxation's first steps, and DFT finished it. No distortion of lower symmetry was looked for, except any that an order of spins or orbitals brings, so the crystal may be unstable against one.", "The hull is built from a list of measured and predicted phases of these elements, in the same method. Most of those were relaxed by a learned potential and then loosely by DFT, which in a few left the potential's cell as it was.", "In our tests the cohesive energies of 22 transition metals missed by 0.4 eV per atom on average, and a compound carries its elements' errors in proportion.", "A label such as Se1 counts that element's sites, in the structure's order.", "The formation energy is relative to fcc Ag, fcc In, α-Ga and trigonal Se.", "Our list of phases has no other structure of this formula, so none was compared.", "r²SCAN+rVV10 puts Cu's and Ag's filled d levels too high, so such a compound's gap is typically 0.6 to 1.1 eV too narrow, and can close."], "values": {"formation_energy_eV_per_atom": -0.623, "energy_above_hull_meV_per_atom": 11, "cohesive_energy_eV_per_atom": 3.37, "band_gap_eV": 0.74, "gap_is_direct": false, "least_direct_gap_eV": 0.86, "density_g_per_cm3": 5.44, "volume_Å3_per_atom": 27.66, "magnetic_order": "none", "dimensions_of_bonding": 3, "is_polar": false, "nearest_neighbours_Å": {"Ga–Se": 2.43, "In–Se": 2.56, "Ag–Se": 2.63}, "neighbours": {"Ag": "4 Se at 2.63 Å [AgSe₄ tetrahedron, angles 106 to 116°]", "In": "4 Se (2 at 2.56 and 2 at 2.66 Å) [InSe₄ tetrahedron, angles 101 to 114°]", "Ga": "4 Se at 2.43 Å [GaSe₄ tetrahedron, angles 103 to 122°]", "Se1": "1 Ga at 2.43 Å and 2 In at 2.66 Å", "Se2": "2 In at 2.56 Å and 1 Ag at 2.63 Å"}, "lowest_mixture_of_other_formulas": [{"formula": "AgIn5Se8", "space_group": "F-43m", "share_of_atoms": 0.667, "formation_energy_eV_per_atom": -0.63, "structure_is_by_analogy": true}, {"formula": "InGaSe3", "space_group": "P6_1", "share_of_atoms": 0.238, "formation_energy_eV_per_atom": -0.694, "structure_is_from": "the Materials Project"}, {"formula": "AgGaSe2", "space_group": "I-42d", "share_of_atoms": 0.095, "formation_energy_eV_per_atom": -0.515, "structure_is_from": "the Materials Project"}], "energy_above_that_mixture_meV_per_atom": 11}, "structure": {"cell": {"a": 5.795, "c": 11.533}, "sites": [["Ag", "1a", 0, 0, 0], ["In", "4m", 0, 0.5, 0.2522], ["Ga", "1b", 0.5, 0.5, 0.5], ["Se", "4n", 0.2401, 0.2401, 0.3986], ["Se", "4n", 0.2731, 0.2731, 0.8795]], "relaxed_in": "r²SCAN+rVV10", "before_relaxation": {"source": "a calculated one, made by putting other elements into a structure from the Materials Project or the Crystallography Open Database and relaxing it with the learned potential PET-OMat", "space_group": "P-42m", "cell": {"a": 5.925, "c": 11.833}, "sites": [["Ag", "1a", 0, 0, 0], ["In", "4m", 0, 0.5, 0.2559], ["Ga", "1b", 0.5, 0.5, 0.5], ["Se", "4n", 0.2425, 0.2425, 0.3997], ["Se", "4n", 0.2652, 0.2652, 0.8734]]}}, "notes_on_the_results": {"notes": ["Through its 4 Se, Ag shares corners with 8 In. Through its 4 Se, In shares corners with 2 Ag, 4 In (In–Se–In 101 to 106°) and 2 Ga. Through its 4 Se, Ga shares corners with 8 In.", "The AgIn₅Se₈ in the mixture lies 6 meV per atom below a measured form, which is in space group P-42m (COD 1509418).", "No moments survive from a start with parallel spins.", "The band gap is indirect, from A to Γ. The least direct gap lies at Γ."]}, "run_times": {"relaxation_and_ground_state": ["The learned potential PET-MAD, first guess at the structure, which DFT may not use (14 atoms): 13 s on 4 vCPUs (AMD EPYC).", "r²SCAN+rVV10 single point, 3 runs (14 atoms): from 28 s (32 k-points, spin-polarised) to 35 s (128 k-points) on 4 vCPUs (AMD EPYC), summing to 95 s.", "r²SCAN+rVV10 relaxation (14 atoms, 75 k-points, 5 steps): 16 s on 16 vCPUs (AMD EPYC).", "r²SCAN+rVV10 single point with band energies (14 atoms, 64 k-points, bands at 59 k-points): 20 s on 16 vCPUs (AMD EPYC).", "r²SCAN+rVV10 single point with band energies (14 atoms, 64 k-points, bands at 14 k-points): 32 s on 4 vCPUs (AMD EPYC).", "Together these used 19 vCPU-minutes."]}}